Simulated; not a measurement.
{"formula": "Cu3TiS4", "space_group": "P-43m", "property": "magnetic moments under pressure", "method": {"name": "r²SCAN, from cells of slightly less and more volume with the shape and atoms relaxed, at 0 K", "program": "dft", "known_error": "In our tests of r²SCAN on three strongly magnetic metals, the net moment's fall with pressure was within 12% of the measured one in two of them, but three times too small in YFe₂, and in 29 crystals whose d ln m/d ln V was 1 or more, another meta-GGA found no magnetic order in half, and typically differed by a factor of two in the rest."}, "caution": "Some of these results are doubtful; see the notes after them.", "values": {"log_moment_slope_with_log_volume": null, "hydrostatic_bulk_modulus_GPa": 39.3}, "structure": {"cell": {"a": 5.444}, "sites": [["Cu", "3c", 0, 0.5, 0.5], ["Ti", "1b", 0.5, 0.5, 0.5], ["S", "4e", 0.2596, 0.2596, 0.2596]], "relaxed_in": "r²SCAN", "starting_structure": "a calculated one, made by putting other elements into a structure from the Materials Project or the Crystallography Open Database and relaxing it with the learned potential PET-OMat"}, "ground_state": {"method": "r²SCAN", "program": "dft", "energy_above_hull_meV_per_atom": 20, "magnetic_order": "ferromagnetic"}, "notes_on_the_results": {"notes": ["With 2% less and more volume (steps of 0.02 in ln V), and the shape and atoms relaxed, in the same magnetic order, the pressure changes by +0.82 and −0.75 GPa, which is a bulk modulus of 39.3 GPa.", "The integral of the spin density's size, which is 0.10 μB per atom, changes by +2.70% when squeezed and by −4.54% when stretched. Those make no single slope, as where the spin state changes. The squeezed side alone gives a d ln m/d ln V of −1.35 and the stretched side −2.27, and neither counts as a result.", "The remaining notes are on the crystal's structure and ground state.", "DFT often gives a metal weak moments that the real one lacks, so this one's may not be real."]}, "run_times": {"this_property": ["r²SCAN relaxation in a fixed cell, 3 runs (8 atoms, 9×9×9 k-mesh, spin-polarised): from 12 s (2 steps) to 21 s (3 steps) on 16 vCPUs (AMD EPYC), summing to 52 s."]}}